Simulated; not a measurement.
{"series": "On the (110) face of a rutile difluoride, AlCl(CH₃)₂ hands one CH₃ to a metal atom, and leaves with one of the surface's halogen atoms", "what_changes": "the compound", "about": "These values are gathered from the members' own records, and the series may have further members that aren't given here. A pair of members is compared in the methods that have both. The methods disagree on it if two put it in opposite orders, each by more than any stated margin, and it's otherwise too close to tell if one is within that margin. Signs are counted likewise. A percentage is null where the mean size is within the margin. Agreement between methods doesn't show that they're right.", "quantities": [{"quantity": "the barrier from the lowest earlier minimum on the surface to the saddle, in eV", "methods_and_checks": ["A model of a step in thermal atomic layer etching. Materials and reagents are varied systematically, so this pair needn't be a known or workable etch. A star marks what is bound to the surface. Each gas is the one written molecule, though some would condense or form dimers, as those of Al and Ga do strongly. Plane-wave PAW DFT on slabs in the DFT code, with no zero-point terms. A learned potential proposed the structures, r²SCAN+rVV10 converged them, and any other method is a single point on those. This sort missed our check against the temperatures at which chlorosilanes begin to exchange Cl for F on fluoride powders, which tests only an order. Over 14 cases, the path's highest point over the free reagent in r²SCAN+rVV10 put 16 of 22 like pairs (73%) in the measured order, where the mark was 75% and chance gives 50%. No other reagent or sort of surface was tested. Si(CH₃)₄, which doesn't react, lay above SiCl₄ on 5 of the 5 fluorides that have both values, where the mark was 5 of 6. No single step's measured barrier was found. RPBE has no dispersion term, so can put a state that dispersion binds, as it does a large adsorbed molecule, far too high. The methods' agreement is therefore also counted without it. A search with twice the effort and another seed led DFT to a highest saddle or a product over 0.1 eV lower in 8 of 28 repeated cases (by up to 1.19 eV), and to another sort of outcome in 3. On bare oxides alone, it found a lower one in 4 of 7. "], "members": [{"member": "MgF₂", "note": "F* + AlCl(CH₃)₂ → CH₃* + AlFCl(CH₃). Al goes to a bridging F that isn't bonded to that Mg atom. The Al–F bond is already made at the path's start, and its forming may have a barrier. In r²SCAN+rVV10 this path's own products lie 2.4 eV above the saddle. No path was converged up to one of its minima, so a higher saddle may lie there. In r²SCAN+rVV10 another proposed path, which the kept run didn't follow, has a saddle 1.4 eV lower. Its own record lists a doubt. It counts from the gas bound at another site. Its saddle is very loose, or another motion's.", "r²SCAN+rVV10": 1.6, "HSE06-D3(BJ)": 1.66, "rev-vdW-DF2": 1.63, "RPBE": 1.88, "ωB97M-V": 1.56}, {"member": "ZnF₂", "note": "F* + AlCl(CH₃)₂ → CH₃* + AlFCl(CH₃). Al goes to a bridging F that isn't bonded to that Zn atom. The Al–F bond is already made at the path's start, and its forming may have a barrier. In r²SCAN+rVV10 this path's own products lie 2.5 eV above the saddle.", "r²SCAN+rVV10": 0.04, "HSE06-D3(BJ)": 0.05, "rev-vdW-DF2": 0.02, "RPBE": 0.07, "ωB97M-V": 0.05}], "agreement": {"margin": 0.03, "all methods but RPBE": {"on_each_member's_sign": {"agree": 1, "disagree": 0, "too_close_to_tell": 1}, "on_each_pair's_order": {"agree": 1, "disagree": 0}}, "all methods": {"on_each_member's_sign": {"agree": 1, "disagree": 0, "too_close_to_tell": 1}, "on_each_pair's_order": {"agree": 1, "disagree": 0}}, "HSE06-D3(BJ) against r²SCAN+rVV10": {"on_each_member's_sign": {"agree": 2, "disagree": 0}, "on_each_pair's_order": {"agree": 1, "disagree": 0}, "mean_difference": 0.035, "mean_absolute_difference_as_percent_of_the_mean_size": 4.3, "mean_absolute_difference_in_changes_between_members_as_percent_of_their_mean_size": 3.2}, "rev-vdW-DF2 against r²SCAN+rVV10": {"on_each_member's_sign": {"agree": 1, "disagree": 0, "too_close_to_tell": 1}, "on_each_pair's_order": {"agree": 1, "disagree": 0}, "mean_difference": 0.005, "mean_absolute_difference_as_percent_of_the_mean_size": 3.0, "mean_absolute_difference_in_changes_between_members_as_percent_of_their_mean_size": 3.2}, "ωB97M-V against r²SCAN+rVV10": {"on_each_member's_sign": {"agree": 2, "disagree": 0}, "on_each_pair's_order": {"agree": 1, "disagree": 0}, "mean_difference": -0.015, "mean_absolute_difference_as_percent_of_the_mean_size": 3.0, "mean_absolute_difference_in_changes_between_members_as_percent_of_their_mean_size": 3.2}, "RPBE against r²SCAN+rVV10": {"on_each_member's_sign": {"agree": 2, "disagree": 0}, "on_each_pair's_order": {"agree": 1, "disagree": 0}, "mean_difference": 0.155, "mean_absolute_difference_as_percent_of_the_mean_size": 18.9, "mean_absolute_difference_in_changes_between_members_as_percent_of_their_mean_size": 16.0}}}, {"quantity": "the saddle's energy from the gas, in eV", "methods_and_checks": ["A model of a step in thermal atomic layer etching. Materials and reagents are varied systematically, so this pair needn't be a known or workable etch. A star marks what is bound to the surface. Each gas is the one written molecule, though some would condense or form dimers, as those of Al and Ga do strongly. Plane-wave PAW DFT on slabs in the DFT code, with no zero-point terms. A learned potential proposed the structures, r²SCAN+rVV10 converged them, and any other method is a single point on those. This sort missed our check against the temperatures at which chlorosilanes begin to exchange Cl for F on fluoride powders, which tests only an order. Over 14 cases, the path's highest point over the free reagent in r²SCAN+rVV10 put 16 of 22 like pairs (73%) in the measured order, where the mark was 75% and chance gives 50%. No other reagent or sort of surface was tested. Si(CH₃)₄, which doesn't react, lay above SiCl₄ on 5 of the 5 fluorides that have both values, where the mark was 5 of 6. No single step's measured barrier was found. RPBE has no dispersion term, so can put a state that dispersion binds, as it does a large adsorbed molecule, far too high. The methods' agreement is therefore also counted without it. A search with twice the effort and another seed led DFT to a highest saddle or a product over 0.1 eV lower in 8 of 28 repeated cases (by up to 1.19 eV), and to another sort of outcome in 3. On bare oxides alone, it found a lower one in 4 of 7. "], "members": [{"member": "MgF₂", "note": "F* + AlCl(CH₃)₂ → CH₃* + AlFCl(CH₃). Al goes to a bridging F that isn't bonded to that Mg atom. The Al–F bond is already made at the path's start, and its forming may have a barrier. In r²SCAN+rVV10 this path's own products lie 2.4 eV above the saddle. No path was converged up to one of its minima, so a higher saddle may lie there. In r²SCAN+rVV10 another proposed path, which the kept run didn't follow, has a saddle 1.4 eV lower. Its own record lists a doubt. Its saddle is very loose, or another motion's.", "r²SCAN+rVV10": -0.37, "HSE06-D3(BJ)": -0.34, "rev-vdW-DF2": -0.06, "RPBE": 1.01, "ωB97M-V": -0.36}, {"member": "ZnF₂", "note": "F* + AlCl(CH₃)₂ → CH₃* + AlFCl(CH₃). Al goes to a bridging F that isn't bonded to that Zn atom. The Al–F bond is already made at the path's start, and its forming may have a barrier. In r²SCAN+rVV10 this path's own products lie 2.5 eV above the saddle.", "r²SCAN+rVV10": -2.2, "HSE06-D3(BJ)": -1.94, "rev-vdW-DF2": -1.76, "RPBE": -0.32, "ωB97M-V": -2.08}], "agreement": {"margin": 0.03, "all methods but RPBE": {"on_each_member's_sign": {"agree": 2, "disagree": 0}, "on_each_pair's_order": {"agree": 1, "disagree": 0}}, "all methods": {"on_each_member's_sign": {"agree": 1, "disagree": 1}, "on_each_pair's_order": {"agree": 1, "disagree": 0}}, "HSE06-D3(BJ) against r²SCAN+rVV10": {"on_each_member's_sign": {"agree": 2, "disagree": 0}, "on_each_pair's_order": {"agree": 1, "disagree": 0}, "mean_difference": 0.145, "mean_absolute_difference_as_percent_of_the_mean_size": 11.3, "mean_absolute_difference_in_changes_between_members_as_percent_of_their_mean_size": 12.6}, "rev-vdW-DF2 against r²SCAN+rVV10": {"on_each_member's_sign": {"agree": 2, "disagree": 0}, "on_each_pair's_order": {"agree": 1, "disagree": 0}, "mean_difference": 0.375, "mean_absolute_difference_as_percent_of_the_mean_size": 29.2, "mean_absolute_difference_in_changes_between_members_as_percent_of_their_mean_size": 7.1}, "ωB97M-V against r²SCAN+rVV10": {"on_each_member's_sign": {"agree": 2, "disagree": 0}, "on_each_pair's_order": {"agree": 1, "disagree": 0}, "mean_difference": 0.065, "mean_absolute_difference_as_percent_of_the_mean_size": 5.1, "mean_absolute_difference_in_changes_between_members_as_percent_of_their_mean_size": 6.0}, "RPBE against r²SCAN+rVV10": {"on_each_member's_sign": {"agree": 1, "disagree": 1}, "on_each_pair's_order": {"agree": 1, "disagree": 0}, "mean_difference": 1.63, "mean_absolute_difference_as_percent_of_the_mean_size": 126.8, "mean_absolute_difference_in_changes_between_members_as_percent_of_their_mean_size": 27.3}}}, {"quantity": "the adsorption energy, in eV", "methods_and_checks": ["A model of a step in thermal atomic layer etching. Materials and reagents are varied systematically, so this pair needn't be a known or workable etch. A star marks what is bound to the surface. Each gas is the one written molecule, though some would condense or form dimers, as those of Al and Ga do strongly. Plane-wave PAW DFT on slabs in the DFT code, with no zero-point terms. A learned potential proposed the structures, r²SCAN+rVV10 converged them, and any other method is a single point on those. This sort missed our check against the temperatures at which chlorosilanes begin to exchange Cl for F on fluoride powders, which tests only an order. Over 14 cases, the path's highest point over the free reagent in r²SCAN+rVV10 put 16 of 22 like pairs (73%) in the measured order, where the mark was 75% and chance gives 50%. No other reagent or sort of surface was tested. Si(CH₃)₄, which doesn't react, lay above SiCl₄ on 5 of the 5 fluorides that have both values, where the mark was 5 of 6. No single step's measured barrier was found. RPBE has no dispersion term, so can put a state that dispersion binds, as it does a large adsorbed molecule, far too high. The methods' agreement is therefore also counted without it. A search with twice the effort and another seed led DFT to a highest saddle or a product over 0.1 eV lower in 8 of 28 repeated cases (by up to 1.19 eV), and to another sort of outcome in 3. On bare oxides alone, it found a lower one in 4 of 7. "], "members": [{"member": "MgF₂", "note": "F* + AlCl(CH₃)₂ → CH₃* + AlFCl(CH₃). The gas is bound as an adduct, by its Al to the surface's F. Its own record lists a doubt.", "r²SCAN+rVV10": -1.97, "HSE06-D3(BJ)": -1.99, "rev-vdW-DF2": -1.68, "RPBE": -0.87, "ωB97M-V": -1.92}, {"member": "ZnF₂", "note": "F* + AlCl(CH₃)₂ → CH₃* + AlFCl(CH₃). The gas is bound as an adduct, by its Al to the surface's F.", "r²SCAN+rVV10": -2.24, "HSE06-D3(BJ)": -2.0, "rev-vdW-DF2": -1.77, "RPBE": -0.4, "ωB97M-V": -2.13}], "agreement": {"margin": 0.03, "all methods but RPBE": {"on_each_member's_sign": {"agree": 2, "disagree": 0}, "on_each_pair's_order": {"agree": 0, "disagree": 0, "too_close_to_tell": 1}}, "all methods": {"on_each_member's_sign": {"agree": 2, "disagree": 0}, "on_each_pair's_order": {"agree": 0, "disagree": 1}}, "HSE06-D3(BJ) against r²SCAN+rVV10": {"on_each_member's_sign": {"agree": 2, "disagree": 0}, "on_each_pair's_order": {"agree": 0, "disagree": 0, "too_close_to_tell": 1}, "mean_difference": 0.11, "mean_absolute_difference_as_percent_of_the_mean_size": 6.2, "mean_absolute_difference_in_changes_between_members_as_percent_of_their_mean_size": 96.3}, "rev-vdW-DF2 against r²SCAN+rVV10": {"on_each_member's_sign": {"agree": 2, "disagree": 0}, "on_each_pair's_order": {"agree": 1, "disagree": 0}, "mean_difference": 0.38, "mean_absolute_difference_as_percent_of_the_mean_size": 18.1, "mean_absolute_difference_in_changes_between_members_as_percent_of_their_mean_size": 66.7}, "ωB97M-V against r²SCAN+rVV10": {"on_each_member's_sign": {"agree": 2, "disagree": 0}, "on_each_pair's_order": {"agree": 1, "disagree": 0}, "mean_difference": 0.08, "mean_absolute_difference_as_percent_of_the_mean_size": 3.8, "mean_absolute_difference_in_changes_between_members_as_percent_of_their_mean_size": 22.2}, "RPBE against r²SCAN+rVV10": {"on_each_member's_sign": {"agree": 2, "disagree": 0}, "on_each_pair's_order": {"agree": 0, "disagree": 1}, "mean_difference": 1.47, "mean_absolute_difference_as_percent_of_the_mean_size": 69.8, "mean_absolute_difference_in_changes_between_members_as_percent_of_their_mean_size": 274.1}}}, {"quantity": "the reaction energy, in eV", "methods_and_checks": ["A model of a step in thermal atomic layer etching. Materials and reagents are varied systematically, so this pair needn't be a known or workable etch. A star marks what is bound to the surface. Each gas is the one written molecule, though some would condense or form dimers, as those of Al and Ga do strongly. Plane-wave PAW DFT on slabs in the DFT code, with no zero-point terms. A learned potential proposed the structures, r²SCAN+rVV10 converged them, and any other method is a single point on those. This sort missed our check against the temperatures at which chlorosilanes begin to exchange Cl for F on fluoride powders, which tests only an order. Over 14 cases, the path's highest point over the free reagent in r²SCAN+rVV10 put 16 of 22 like pairs (73%) in the measured order, where the mark was 75% and chance gives 50%. No other reagent or sort of surface was tested. Si(CH₃)₄, which doesn't react, lay above SiCl₄ on 5 of the 5 fluorides that have both values, where the mark was 5 of 6. No single step's measured barrier was found. RPBE has no dispersion term, so can put a state that dispersion binds, as it does a large adsorbed molecule, far too high. The methods' agreement is therefore also counted without it. A search with twice the effort and another seed led DFT to a highest saddle or a product over 0.1 eV lower in 8 of 28 repeated cases (by up to 1.19 eV), and to another sort of outcome in 3. On bare oxides alone, it found a lower one in 4 of 7. "], "members": [{"member": "MgF₂", "note": "F* + AlCl(CH₃)₂ → CH₃* + AlFCl(CH₃). The surface after is in the lowest form that was found with the ligand on that atom, and not the path's own. In the search for that form, DFT met a form 0.51 eV lower in which a ligand was no longer bonded to the reacting atom. Its own record lists a doubt. ", "r²SCAN+rVV10": 1.56, "rev-vdW-DF2": 1.54, "RPBE": 1.68, "HSE06-D3(BJ)": 1.54, "ωB97M-V": 1.54}, {"member": "ZnF₂", "note": "F* + AlCl(CH₃)₂ → CH₃* + AlFCl(CH₃). The surface after is in the lowest form that was found with the ligand on that atom, and not the path's own. In that form the metal atom has moved by 1.6 Å, and the value includes that.", "r²SCAN+rVV10": 0.18, "rev-vdW-DF2": -0.2, "RPBE": -0.49, "HSE06-D3(BJ)": 0.05, "ωB97M-V": 0.16}], "agreement": {"margin": 0.03, "all methods but RPBE": {"on_each_member's_sign": {"agree": 1, "disagree": 1}, "on_each_pair's_order": {"agree": 1, "disagree": 0}}, "all methods": {"on_each_member's_sign": {"agree": 1, "disagree": 1}, "on_each_pair's_order": {"agree": 1, "disagree": 0}}, "rev-vdW-DF2 against r²SCAN+rVV10": {"on_each_member's_sign": {"agree": 1, "disagree": 1}, "on_each_pair's_order": {"agree": 1, "disagree": 0}, "mean_difference": -0.2, "mean_absolute_difference_as_percent_of_the_mean_size": 23.0, "mean_absolute_difference_in_changes_between_members_as_percent_of_their_mean_size": 26.1}, "HSE06-D3(BJ) against r²SCAN+rVV10": {"on_each_member's_sign": {"agree": 2, "disagree": 0}, "on_each_pair's_order": {"agree": 1, "disagree": 0}, "mean_difference": -0.075, "mean_absolute_difference_as_percent_of_the_mean_size": 8.6, "mean_absolute_difference_in_changes_between_members_as_percent_of_their_mean_size": 8.0}, "ωB97M-V against r²SCAN+rVV10": {"on_each_member's_sign": {"agree": 2, "disagree": 0}, "on_each_pair's_order": {"agree": 1, "disagree": 0}, "mean_difference": -0.02, "mean_absolute_difference_as_percent_of_the_mean_size": 2.3, "mean_absolute_difference_in_changes_between_members_as_percent_of_their_mean_size": 0.0}, "RPBE against r²SCAN+rVV10": {"on_each_member's_sign": {"agree": 1, "disagree": 1}, "on_each_pair's_order": {"agree": 1, "disagree": 0}, "mean_difference": -0.275, "mean_absolute_difference_as_percent_of_the_mean_size": 45.4, "mean_absolute_difference_in_changes_between_members_as_percent_of_their_mean_size": 57.2}}}]}